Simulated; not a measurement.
{"formula": "C26H36B10O8", "space_group": "P-1", "property": "orbital make-up of the electronic states", "method": {"name": "r²SCAN+rVV10, with Löwdin's projections of the states", "program": "our DFT code", "known_error": "In our tests on 61 crystals, our DFT code and VASP agreed within 0.05 eV on a centre and 1 point on a share nine times in ten, but another choice of orbitals often changes a share by 10 to 60% of itself, and typically moves a centre by 0.1 eV, or by 0.3 for an early metal's d and 0.7 for a metal's p."}, "notes": ["Our DFT code projects the states on free atoms' orbitals, made orthogonal by Löwdin's method, and our own script averages over energy, so counts and shares are approximate.", "A shell's centre is the mean energy of the middle 80% of its filled states, over all its element's atoms, and its marks are the means around their 10% and 90% points. Its count includes its share of the bonds, so a formally empty shell has one too.", "What a shell has below the lowest energy that is counted, as in the 2s bands of N, O and F, is left out, so its count can be short.", "Energies are from the valence-band top, and states are counted down to −12 eV. A shell may have gaps between its marks, so its centre is a mean and needn't be a level. Weight in a distant band can pull a mark far out, and the centre too.", "The shares of the highest filled and the lowest empty state are means over any states that are degenerate with them. Those within 0.3 eV can differ, since a flatter band nearby can outweigh that state.", "The rest of the states lies in shells that aren't named, such as most elements' outer s, or in no orbital, as between the atoms.", "The remaining notes are on the crystal's structure and ground state.", "In a crystal of molecules, the gap in r²SCAN+rVV10 was typically 35 to 45% narrower than by G₀W₀ in our tests."], "values": {"filled_shells": {"C 2p": {"electrons_per_atom": 2.8, "centre_eV": -4.54, "lower_mark_eV": -9.1, "upper_mark_eV": -1.2}, "H 1s": {"electrons_per_atom": 0.8, "centre_eV": -4.23, "lower_mark_eV": -9.0, "upper_mark_eV": -1.8}, "B 2p": {"electrons_per_atom": 2.2, "centre_eV": -3.71, "lower_mark_eV": -8.6, "upper_mark_eV": -1.7}, "O 2p": {"electrons_per_atom": 4.5, "centre_eV": -3.22, "lower_mark_eV": -7.5, "upper_mark_eV": -0.4}}, "shares_within_0.3_eV_of_the_valence_band_top_percent": {"C 2p": 58, "O 2p": 35, "B 2p": 3, "H 1s": 1, "the rest": 2}, "shares_within_0.3_eV_of_the_conduction_band_bottom_percent": {"C 2p": 77, "O 2p": 17, "B 2p": 2, "H 1s": 1, "the rest": 4}, "shares_of_the_highest_filled_state_percent": {"C 2p": 84, "B 2p": 7, "O 2p": 7, "H 1s": 1, "the rest": 1}, "shares_of_the_lowest_empty_state_percent": {"C 2p": 76, "O 2p": 18, "B 2p": 2, "H 1s": 1, "the rest": 3}}, "structure": {"cell": {"a": 6.887, "b": 10.429, "c": 10.804, "alpha": 111.12, "beta": 95.35, "gamma": 103.35}, "sites": [["C", "2i", 0.0561, 0.4896, 0.3599], ["C", "2i", 0.1191, 0.3474, 0.1306], ["C", "2i", 0.1205, 0.4792, 0.2281], ["C", "2i", 0.1712, 0.1967, 0.9069], ["C", "2i", 0.1841, 0.34, 0.0104], ["C", "2i", 0.1893, 0.6027, 0.2038], ["C", "2i", 0.2043, 0.0698, 0.6828], ["C", "2i", 0.2539, 0.4641, 0.9874], ["C", "2i", 0.2565, 0.5955, 0.0845], ["C", "2i", 0.3134, 0.1016, 0.5781], ["C", "2i", 0.3268, 0.7248, 0.0543], ["C", "2i", 0.3595, 0.0978, 0.2404], ["C", "2i", 0.37, 0.9718, 0.1205], ["H", "2i", 0.0517, 0.7502, 0.4408], ["H", "2i", 0.0416, 0.0174, 0.6434], ["H", "2i", 0.0665, 0.2486, 0.1452], ["H", "2i", 0.1752, 0.764, 0.7306], ["H", "2i", 0.1894, 0.7057, 0.2769], ["H", "2i", 0.2037, 0.0866, 0.2567], ["H", "2i", 0.2538, 0.1735, 0.5432], ["H", "2i", 0.2637, 0.3317, 0.3925], ["H", "2i", 0.2663, 0.0015, 0.7216], ["H", "2i", 0.2659, 0.9559, 0.0304], ["H", "2i", 0.3059, 0.5046, 0.7029], ["H", "2i", 0.2945, 0.0019, 0.4911], ["H", "2i", 0.304, 0.4599, 0.8945], ["H", "2i", 0.4029, 0.6452, 0.4931], ["H", "2i", 0.4114, 0.1943, 0.2204], ["H", "2i", 0.4576, 0.1108, 0.3322], ["H", "2i", 0.4757, 0.1512, 0.6192], ["H", "2i", 0.4768, 0.0179, 0.9007], ["B", "2i", 0.0293, 0.6488, 0.4689], ["B", "2i", 0.1072, 0.6574, 0.6324], ["B", "2i", 0.155, 0.3991, 0.4421], ["B", "2i", 0.1856, 0.5026, 0.6162], ["B", "2i", 0.2397, 0.5883, 0.504], ["O", "2i", 0.1149, 0.085, 0.9214], ["O", "2i", 0.2265, 0.2052, 0.7932], ["O", "2i", 0.3092, 0.8439, 0.1498], ["O", "2i", 0.3922, 0.7226, 0.9533]], "relaxed_in": "r²SCAN+rVV10", "starting_structure": "a measured one from the Crystallography Open Database"}, "ground_state": {"method": "r²SCAN+rVV10", "program": "our DFT code", "energy_above_hull_meV_per_atom": 311, "magnetic_order": "none"}, "run_times": {"this_property": ["Our DFT code, r²SCAN+rVV10 single point with density of states (80 atoms, 36 k-points, 324-point k-mesh for the density of states): 6.7 min on 16 vCPUs (Intel Xeon)."]}}